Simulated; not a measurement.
{"material": "amorphous Al₈₉Si₁₁ oxide", "nominal_atomic_percent": {"Al": 34.83, "O": 60.86, "Si": 4.31}, "how_its_cells_were_made": "The learned potential PET-MAD-S 1.6 cooled 6 melts of about 98 atoms (starting temperature 3200 to 3500 K) at 70 to 78 K/ps, with its pressure corrected to DFT's, to 45% of their starting temperature, and then to 300 K in a few ps. VASP, in r²SCAN+rVV10 without spin, then relaxed each glass's atoms and volume at 0 K. Springs kept the hot anions from pairing. So fast a quench leaves more disorder than a real glass has, and the composition may really crystallise or unmix.", "cells": 6, "density": {"method": "The volume that VASP's r²SCAN+rVV10 gave after the learned potential's quench.", "known_error": "It was 4% from the measured density (root mean square) in 45 oxide glasses and dense films.", "g_per_cm3": 3.05}, "thermal_conductivity": {"method": "Calculated by the harmonic theory of Allen and Feldman, in r²SCAN+rVV10 without spin, by our plane-wave PAW DFT code. That relaxed each cell's atoms again at its volume, to 0.003 eV/Å, and found its force constants by perturbation theory, at 500 eV and Γ. They were interpolated to 4×4×4 wavevectors, with the long-ranged forces of the Born charges. A mode's diffusivity sums its couplings to the others by the heat flux, and we gave that sum's delta function a Gaussian's standard deviation of 1.5 to 1.6 meV, which is four spacings of the lower half of the modes. The modes have Bose–Einstein statistics, and the structure is frozen at every temperature. Anharmonicity, the long free paths of sound waves, any electrons' heat and a film's interfaces are left out.", "known_error": "It usually reads low, and it failed its check on films. For about 55 bulk oxide glasses at room temperature, it gave a median 0.8 of the measured value, and 0.65 to 1.1 for eight in ten. About a quarter of those were measured as diffusivities, which we multiplied by our own heat capacities. For 19 oxide and nitride films the median was 0.8 too, but that range was 0.5 to 1.6, and it predicted the changes between one laboratory's films no better than assuming none. In–Zn and In–Ga–Zn oxides read 0.45 to 0.75, and no oxide of Hf or Zr could be checked. Other temperatures are nearly unchecked, and the cold values can be much lower still, as Si₃N₄'s was at 100 K.", "numerical_tests": "In tests on three to fourteen oxide cells each, other k-points, a higher cutoff or HSE06 moved the value at 300 K by under 2%. Twice the atoms moved Al₂O₃'s by 2%, and SiO₂'s by −1 ± 8%. VASP's force constants, with our own sum, agreed within 3% in two cells.", "cautions": ["Some of these results are doubtful; see the notes after them."], "at_300_k_w_per_m_k": 1.43, "its_standard_error_over_the_cells": 0.02, "by_cell_at_300_k_w_per_m_k": {"1": 1.45, "2": 1.41, "3": 1.39, "4": 1.45, "5": 1.5, "6": 1.37}, "thermal_diffusivity_at_300_k_mm2_per_s": 0.602, "by_temperature_w_per_m_k": {"100 K": 0.544, "150 K": 0.865, "200 K": 1.11, "250 K": 1.29, "300 K": 1.43, "400 K": 1.6, "500 K": 1.7, "600 K": 1.76}, "notes_on_the_results": {"cautions": ["In cell 5, halving or doubling the Gaussian changes the value at 100 K by 10%."]}}, "minimum_thermal_conductivity": {"method": "Cahill and Pohl's formula, for comparison, with the speeds of sound from Voigt's averages of VASP's r²SCAN+rVV10 elastic constants. For those a learned potential proposed how the ions follow a strain.", "known_error": "For about 75 oxides and nitrides, the value at 300 K was a median 1.0 times the measured one, and 0.7 to 1.6 for eight in ten. Such cells' Young's moduli average about a fifth under the measured ones, so the speeds are probably a tenth low.", "longitudinal_and_transverse_speeds_km_per_s": [7.94, 4.35], "at_300_k_w_per_m_k": 1.4, "at_high_temperature_w_per_m_k": 1.9}, "thermodynamics": {"method": "Our harmonic sums over the same r²SCAN+rVV10 modes of our DFT code, at constant volume.", "known_error": "They weren't checked against measurements. They leave out anharmonicity, expansion, the glass transition and the configurational entropy.", "heat_capacity_j_per_g_k": {"100 K": 0.223, "150 K": 0.395, "200 K": 0.548, "250 K": 0.676, "300 K": 0.778, "400 K": 0.921, "500 K": 1.01, "600 K": 1.07}, "vibrational_entropy_at_300_k_j_per_k_and_mole_of_atoms": 13.0, "zero_point_energy_mev_per_atom": 93.1}, "vibrations": {"method": "Our sums over the same harmonic r²SCAN+rVV10 modes and Allen–Feldman diffusivities of our DFT code, with the cells pooled. A participation ratio is 1 where all atoms share a mode's energy equally.", "known_error": "They weren't checked against measurements. In four cells of various glasses, VASP's wavenumbers agreed within about 5 cm⁻¹ (root mean square). So small a cell describes the lowest band poorly, and overstates a localised mode's participation ratio.", "columns": ["per cent of the modes", "their mean diffusivity in mm²/s", "per cent of the conductivity at 300 K", "their mean participation ratio at Γ", "per cent of the infrared intensity at Γ, by the Born charges of every cell"], "by_wavenumber_per_cm": {"0 to 100": [2.3, 1.363, 8.2, 0.34, 0.4], "100 to 200": [10.4, 0.797, 20.7, 0.49, 1.4], "200 to 300": [14.3, 0.706, 23.4, 0.5, 3.6], "300 to 400": [14.5, 0.62, 18.8, 0.51, 8.5], "400 to 500": [12.0, 0.544, 11.8, 0.48, 12.5], "500 to 600": [11.4, 0.459, 8.0, 0.44, 14.3], "600 to 700": [10.6, 0.35, 4.6, 0.38, 15.7], "700 to 800": [8.7, 0.259, 2.2, 0.29, 17.6], "800 to 900": [7.7, 0.252, 1.5, 0.22, 15.1], "900 to 1000": [5.1, 0.203, 0.6, 0.12, 4.4], "1000 to 1100": [1.9, 0.111, 0.1, 0.06, 3.7], "1100 to 1200": [1.0, 0.097, 0.0, 0.03, 2.8], "1200 to 1300": [0.1, 0.096, 0.0, null, 0.0]}}, "dielectric_response": {"method": "Perturbation theory in r²SCAN+rVV10 by our DFT code, on a shifted 2×2×2 mesh, with the ions' part from the harmonic modes at Γ. One soft mode can dominate that part in a cell, so these are medians over every cell.", "known_error": "These weren't themselves checked against measurements. In 356 oxide cells both constants were a median 2% above those of a method in VASP, whose static constant erred by about 25% against measured oxides. That one was 1.6 to 1.8 times too high for five of nine films with much La or Zr, and only 0.4 to 0.6 of the four highest measured constants, those of Nb₂O₅, SrTa₂O₆, LaLuO₃ and a bismuth borate.", "electronic_dielectric_constant": 2.71, "static_dielectric_constant": 7.32, "mean_born_charges_e": {"Al": 2.75, "O": -1.8, "Si": 3.16}}, "run_times": ["r²SCAN+rVV10 relaxation, perturbation theory with a field and Allen–Feldman sums in our DFT code, 6 runs (97 to 102 atoms): 259 to 359 s each on 16 vCPUs (AMD EPYC)."]}